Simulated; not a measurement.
{"formula": "U3O8(OH)2", "space_group": "P-1", "property": "orbital make-up of the electronic states", "method": {"name": "r²SCAN, with Löwdin's projections of the states", "program": "our DFT code", "known_error": "In our tests on 61 crystals, our DFT code and VASP agreed within 0.05 eV on a centre and 1 point on a share nine times in ten, but another choice of orbitals often changes a share by 10 to 60% of itself, and typically moves a centre by 0.1 eV, or by 0.3 for an early metal's d and 0.7 for a metal's p."}, "notes": ["Our DFT code projects the states on free atoms' orbitals, made orthogonal by Löwdin's method, and our own script averages over energy, so counts and shares are approximate.", "A shell's centre is the mean energy of the middle 80% of its filled states, over all its element's atoms, and its marks are the means around their 10% and 90% points. Its count includes its share of the bonds, so a formally empty shell has one too.", "What a shell has below the lowest energy that is counted, as in the 2s bands of N, O and F, is left out, so its count can be short.", "Energies are from the valence-band top, and states are counted down to −12 eV. A shell may have gaps between its marks, so its centre is a mean and needn't be a level. Weight in a distant band can pull a mark far out, and the centre too.", "In reality the 5f states of U are much changed by spin–orbit coupling and by correlation, which are left out, so their figures are only a rough guide.", "The shares of the highest filled and the lowest empty state are means over any states that are degenerate with them. Those within 0.3 eV can differ, since a flatter band nearby can outweigh that state.", "The rest of the states lies in shells that aren't named, such as most elements' outer s, or in no orbital, as between the atoms. Most metals' empty p shells aren't projected on, so their neighbours' counts and shares take in part of that weight.", "The d shell of U is wide enough to take in part of the neighbours' states, so its weight in the filled states can be too high.", "The remaining notes are on the crystal's structure and ground state.", "Where empty 5f levels set the gap, that in r²SCAN can be far narrower than a hybrid functional's, and we haven't tested it against measurement.", "With spin–orbit coupling a gap in r²SCAN is usually too narrow, so it needn't be nearer the real one than the gap without."], "caution": "The crystal's structure or ground state is in some doubt; see the notes after the results.", "values": {"filled_shells": {"U 6d": {"electrons_per_atom": 1.6, "centre_eV": -3.12, "lower_mark_eV": -4.5, "upper_mark_eV": -1.7}, "U 5f": {"electrons_per_atom": 2.5, "centre_eV": -1.75, "lower_mark_eV": -3.1, "upper_mark_eV": -0.4}, "O 2p": {"electrons_per_atom": 4.5, "centre_eV": -2.26, "lower_mark_eV": -4.2, "upper_mark_eV": -0.6}, "H 1s": {"electrons_per_atom": 0.3, "centre_eV": -5.26, "lower_mark_eV": -5.7, "upper_mark_eV": -3.6}}, "shares_within_0.3_eV_of_the_valence_band_top_percent": {"O 2p": 69, "U 5f": 22, "U 6d": 1, "the rest": 8}, "shares_within_0.3_eV_of_the_conduction_band_bottom_percent": {"U 5f": 98, "O 2p": 1, "U 6d": 1}, "shares_of_the_highest_filled_state_percent": {"O 2p": 74, "U 5f": 18, "U 6d": 1, "the rest": 7}, "shares_of_the_lowest_empty_state_percent": {"U 5f": 99}}, "structure": {"cell": {"a": 5.53, "b": 5.856, "c": 7.463, "alpha": 74.6, "beta": 72.29, "gamma": 73.58}, "sites": [["U", "1a", 0, 0, 0], ["U", "2i", 0.4487, 0.5616, 0.249], ["O", "2i", 0.0994, 0.9324, 0.2277], ["O", "2i", 0.2124, 0.3776, 0.3385], ["O", "2i", 0.3033, 0.6879, 0.9585], ["O", "2i", 0.3048, 0.6795, 0.5474], ["O", "2i", 0.3084, 0.2427, 0.851], ["H", "2i", 0.116, 0.7024, 0.5918]], "relaxed_in": "r²SCAN", "starting_structure": "a calculated one from the Materials Project"}, "ground_state": {"method": "r²SCAN", "program": "our DFT code", "energy_above_hull_meV_per_atom": 0, "magnetic_order": "none"}, "notes_on_the_results": {"notes": ["The remaining notes are on the crystal's structure and ground state.", "Only estimates put some other structures of this formula higher, so one may still be lower. They rest on stored DFT results in our DFT code's r²SCAN+rVV10, shifted by a fit to the scale of our DFT code's r²SCAN. Only the shift depends on structures that a learned potential relaxed."]}, "run_times": {"this_property": ["Our DFT code, r²SCAN single point with density of states (15 atoms, 100 k-points, 880-point k-mesh for the density of states): 43 s on 16 vCPUs (AMD EPYC)."]}}